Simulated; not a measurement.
{"formula": "Ba3Ge6O9N4", "space_group": "P3", "property": "electric field gradients and quadrupole couplings", "method": {"name": "r²SCAN", "program": "dft", "known_error": "In our tests on 74 crystals, 83 quadrupole couplings of various elements lay typically 10% from the measured ones, and within 25% four times in five, though small ones can be far off."}, "notes": ["The gradients are for atoms at rest. Vzz is the tensor's principal value of largest size. A coupling is the size of eQVzz/h, for the isotope's tabulated quadrupole moment Q (Stone, IAEA, INDC(NDS)-0833, 2021). A site's number counts its element's sites in the structure's order.", "The remaining notes are on the crystal's structure and ground state.", "The gap in r²SCAN is typically 20 to 30% too narrow, by our tests."], "caution": "Some of these results are doubtful; see the notes after them.", "structure": {"cell": {"a": 7.54, "c": 6.974}, "sites": [["Ba", "1a", 0, 0, 0], ["Ba", "1b", "1/3", "2/3", 0.1364], ["Ba", "1c", "2/3", "1/3", 0.1728], ["Ge", "3d", 0.037, 0.7818, 0.4745], ["Ge", "3d", 0.4456, 0.0672, 0.6996], ["O", "3d", 0.0043, 0.3745, 0.9327], ["O", "3d", 0.1165, 0.42, 0.5178], ["O", "3d", 0.2935, 0.2886, 0.2378], ["N", "1a", 0, 0, 0.5334], ["N", "3d", 0.4197, 0.2936, 0.6432]], "relaxed_in": "r²SCAN", "starting_structure": "a guess, made by putting other elements into another crystal's structure, and relaxing or resizing it with learned potentials"}, "values": {"sites": {"Ba1": {"Vzz_1e21_V_per_m2": 8.57, "asymmetry": 0.0, "isotope": "137Ba", "quadrupole_coupling_size_MHz": 48.9, "highest_NQR_line_MHz": 24.5}, "Ba2": {"Vzz_1e21_V_per_m2": 10.6, "asymmetry": 0.0, "isotope": "137Ba", "quadrupole_coupling_size_MHz": 60.6, "highest_NQR_line_MHz": 30.3}, "Ba3": {"Vzz_1e21_V_per_m2": 19.5, "asymmetry": 0.0, "isotope": "137Ba", "quadrupole_coupling_size_MHz": 111, "highest_NQR_line_MHz": 55.5}, "Ge1": {"Vzz_1e21_V_per_m2": 7.53, "asymmetry": 0.87, "isotope": "73Ge", "quadrupole_coupling_size_MHz": 35.7, "highest_NQR_line_MHz": 5.56}, "Ge2": {"Vzz_1e21_V_per_m2": -8.69, "asymmetry": 0.76, "isotope": "73Ge", "quadrupole_coupling_size_MHz": 41.2, "highest_NQR_line_MHz": 6.53}, "O1": {"Vzz_1e21_V_per_m2": 9.44, "asymmetry": 0.29, "isotope": "17O", "quadrupole_coupling_size_MHz": 5.84, "highest_NQR_line_MHz": 1.72}, "O2": {"Vzz_1e21_V_per_m2": 10.2, "asymmetry": 0.74, "isotope": "17O", "quadrupole_coupling_size_MHz": 6.3, "highest_NQR_line_MHz": 1.74}, "O3": {"Vzz_1e21_V_per_m2": 9.25, "asymmetry": 0.09, "isotope": "17O", "quadrupole_coupling_size_MHz": 5.72, "highest_NQR_line_MHz": 1.71}, "N1": {"Vzz_1e21_V_per_m2": -5.16, "asymmetry": 0.0, "Vzz_axis": "along c", "isotope": "14N", "quadrupole_coupling_size_MHz": 2.55, "highest_NQR_line_MHz": 1.91}, "N2": {"Vzz_1e21_V_per_m2": -7.2, "asymmetry": 0.08, "Vzz_axis": "at 84° to its shortest bond (to Ge)", "isotope": "14N", "quadrupole_coupling_size_MHz": 3.56, "highest_NQR_line_MHz": 2.74}}}, "ground_state": {"method": "r²SCAN", "program": "dft", "energy_above_hull_meV_per_atom": 1, "magnetic_order": "none"}, "notes_on_the_results": {"notes": ["By Löwdin's projections, N1's p orbital along the axis of Vzz holds 1.66 electrons, and the two across it 1.40 each on average; N2's p orbital along the axis of Vzz holds 1.71 electrons, and the two across it 1.39 each on average. These counts move charge from anions to cations, so they compare only between sites with like neighbours, and to about 0.03 electron. In our tests such counts followed large changes of a gradient, but not always those of about 10%.", "Where the asymmetry is near 1, Vzz's sign and axis say little."]}, "run_times": {"this_property": ["r²SCAN single point with electric field gradients (22 atoms, 150 k-points): 12 s on 16 vCPUs (AMD EPYC).", "r²SCAN single point (22 atoms, 150 k-points): 19 s on 16 vCPUs (AMD EPYC).", "Together these used 8.3 vCPU-minutes."]}}